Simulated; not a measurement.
{"formula": "Ba2PdPtO6", "space_group": "P-3m1", "property": "Bader charges", "method": {"name": "r²SCAN, with Bader's analysis of the density", "program": "our DFT code", "known_error": "In our tests on over 100 crystals, our DFT code's and VASP's mean charges of an element differed by 0.01 e in the median, and by about 0.3 e at most, in perchlorates, where our DFT code's match a calculation with all the electrons."}, "notes": ["A Bader charge is not an oxidation state: in a salt it's usually smaller, and in an alloy it also counts how the atoms share the space.", "Our own script averages the atoms' charges, and gives any maximum of the density on a bond between two like atoms of a non-metal or metalloid to those atoms.", "The values leave out spin–orbit coupling.", "The remaining notes are on the crystal's structure and ground state.", "In our tests on compounds of Rh, Ir, Pd, Pt or Au with oxygen or a halogen, the gap in r²SCAN was typically 30 to 50% narrower than HSE06's, which may itself be too wide."], "values": {"mean_charges_e": {"Ba": 1.65, "Pd": 1.35, "Pt": 1.45, "O": -1.02}, "mean_basin_volumes_Å3": {"Ba": 24.1, "Pd": 10.9, "Pt": 12.6, "O": 13.1}}, "structure": {"cell": {"a": 5.691, "c": 5.366}, "sites": [["Ba", "2d", "1/3", "2/3", 0.2423], ["Pd", "1a", 0, 0, 0], ["Pt", "1b", 0, 0, 0.5], ["O", "6i", 0.1537, 0.8463, 0.7517]], "relaxed_in": "r²SCAN", "starting_structure": "a calculated one from the Alexandria database"}, "ground_state": {"method": "r²SCAN", "program": "our DFT code", "energy_above_hull_meV_per_atom": 32, "magnetic_order": "none"}, "run_times": {"this_property": ["Our DFT code, r²SCAN single point with Bader charges (10 atoms, 336 k-points): 14 s on 4 vCPUs (AMD EPYC)."]}}